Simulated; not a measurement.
{"formula": "Zn4MnTe5", "space_group": "P3m1", "property": "band gap", "method": {"name": "HSE06, without phonons or spin–orbit coupling, but for the values that name the coupling", "program": "dft", "known_error": "In our tests on eight chalcogenides of divalent manganese, HSE06 missed the measured gap by 0.3 eV on average, and was about 1 eV too narrow in the one oxide."}, "notes": ["Whether the gap is direct is judged in the zone of the magnetic cell, which is twice as large as the crystal's primitive cell and folds its bands.", "That is with the moments along c, and is only an estimate, since a magnet's band edges may be other states in the two methods.", "The remaining notes are on the crystal's structure and ground state.", "A non-collinear magnetic order, of which none was calculated, may be lower.", "r²SCAN+rVV10 can choose the wrong magnetic order, or give one to a crystal that really has none."], "caution": "The crystal's structure or ground state is in some doubt; see the notes after the results.", "values": {"band_gap_eV": 2.3, "gap_type": "direct", "least_direct_gap_eV": 2.3, "band_gap_with_spin_orbit_eV": 2.15}, "structure": {"cell": {"a": 4.305, "c": 35.714}, "sites": [["Zn", "1a", 0, 0, 0], ["Zn", "1a", 0, 0, 0.1973], ["Zn", "1a", 0, 0, 0.3947], ["Zn", "1a", 0, 0, 0.5921], ["Zn", "1a", 0, 0, 0.7961], ["Zn", "1b", "1/3", "2/3", 0.0986], ["Zn", "1b", "1/3", "2/3", 0.296], ["Zn", "1b", "1/3", "2/3", 0.4934], ["Mn", "1b", "1/3", "2/3", 0.6933], ["Mn", "1b", "1/3", "2/3", 0.8972], ["Te", "1a", 0, 0, 0.1234], ["Te", "1a", 0, 0, 0.3208], ["Te", "1a", 0, 0, 0.5182], ["Te", "1a", 0, 0, 0.7222], ["Te", "1a", 0, 0, 0.9261], ["Te", "1b", "1/3", "2/3", 0.0246], ["Te", "1b", "1/3", "2/3", 0.2221], ["Te", "1b", "1/3", "2/3", 0.4195], ["Te", "1b", "1/3", "2/3", 0.6173], ["Te", "1b", "1/3", "2/3", 0.8212]], "relaxed_in": "r²SCAN+rVV10", "starting_structure": "a calculated one from the Alexandria database"}, "ground_state": {"method": "r²SCAN+rVV10", "program": "dft", "energy_above_hull_meV_per_atom": 16, "band_gap_eV": 1.62, "band_gap_with_spin_orbit_eV": 1.47, "magnetic_order": "antiferromagnetic"}, "notes_on_the_results": {"notes": ["The gap with spin–orbit coupling is HSE06's, less the 0.15 eV that the coupling takes from the gap in r²SCAN+rVV10 on this structure.", "The remaining notes are on the crystal's structure and ground state.", "In its magnetic order, a distortion strains the crystal by up to 0.2% and shifts atoms by up to 0.01 Å, which is averaged out in the structure that is given.", "The ground state's band edges weren't searched for again with spin–orbit coupling, so its gap with that may be too wide."]}, "run_times": {"this_property": ["HSE06 single point with band energies (40 atoms, 8 k-points, bands at 3 k-points, spin-polarised): 2.8 min on 32 vCPUs (Intel Xeon)."]}}